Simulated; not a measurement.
{"formula": "YNiC2", "space_group": "Amm2", "property": "plasma frequency and Fermi velocity", "method": {"name": "r²SCAN", "program": "The DFT code and BoltzTraP2 26.3.1", "known_error": "In our tests on 28 metals, its plasma frequencies missed the measured ones by 13% in the median and were mostly too high, most of all in the magnets Fe and FeSn, at 1.7 and 2.6 times the measured."}, "notes": ["BoltzTraP2 interpolated the bands from 640 irreducible k-points. The sums over the Fermi surface are at 300 K, without spin–orbit coupling. The plasma frequency is Drude's, unscreened. All electrons are taken to have one mean free path λ, which isn't calculated. Correlations that make electrons heavier are left out."], "values": {"plasma_frequency_eV": 3.22, "rms_fermi_velocity_1e5_m_per_s": 4.25, "resistivity_times_mean_free_path_1e-16_ohm_m2": 20.9, "lowest_plasma_frequency_eV": 1.9, "highest_plasma_frequency_eV": 4.58, "resistivity_times_mean_free_path_along_best_axis_1e-16_ohm_m2": 10.3, "resistivity_times_mean_free_path_along_worst_axis_1e-16_ohm_m2": 61.2}, "structure": {"cell": {"a": 3.613, "b": 4.484, "c": 5.979}, "sites": [["Y", "2a", 0, 0, 0], ["Ni", "2b", 0.5, 0, 0.3902], ["C", "4e", 0.5, 0.1524, 0.7001]], "relaxed_in": "r²SCAN", "starting_structure": "a calculated one from the Materials Project"}, "ground_state": {"method": "r²SCAN", "program": "dft", "energy_above_hull_meV_per_atom": 0, "magnetic_order": "none"}, "notes_on_the_results": {"notes": ["The plasma frequency is 4.58 eV along a, 2.57 along b and 1.90 along c, with a root mean square of 3.22.", "The resistivity times λ is 10.3 × 10⁻¹⁶ Ω m² along a, 33.7 along b and 61.2 along c, with a harmonic mean of 20.9."]}, "run_times": {"this_property": ["r²SCAN single point with band energies, 3 runs (4 atoms, 972 k-points): from 11 s (bands at 256 k-points) to 34 s (bands at 640 k-points) on 4 vCPUs, summing to 69 s.", "BoltzTraP2, band interpolation and Boltzmann transport, 2 runs (4 atoms, 2 bands): 3 s (256 irreducible k-points) and 3 s (640 irreducible k-points) on 4 vCPUs (AMD EPYC).", "Together these used 5.0 vCPU-minutes."]}}